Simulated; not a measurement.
{"subject": "Segregation of S in place of Co to the coincidence interface of Si-terminated CoSi2(111) with Si-terminated 3C-SiC(111)", "series": ["Guests in place of Co at the coincidence interface of Si-terminated CoSi2(111) with Si-terminated 3C-SiC(111), in which the guest changes", "S in place of Co at the interfaces of CoSi2 (fluorite), in which the other material or the faces that meet changes"], "method": "Plane-wave PAW r²SCAN, at a cutoff of 510 eV, with no spin–orbit coupling, zero-point energy or entropy. The periodic cell has 212 sites and one guest for every 1.10 nm² of the interface, 11.3 Å from its images. Its size is fixed, and its second interface, whose atoms are held, is 12.5 Å away across the CoSi2. The learned potential PET-MAD proposed forms at the interface from 30 starts. r²SCAN relaxed 4 of those forms, mostly the likeliest to be lowest. The perfect crystal, in a cell of 96 sites, was searched likewise. Throughout, the perfect crystal included, the guest replaces one Co atom. It may prefer another sort of site, which isn't compared here. A guest beside a vacancy wasn't tried, and a large one may lie lower there. Nor was it tried on the sites of the SiC or inside that, where it may lie lower. Relaxations ran to 0.015 eV/Å, looser than the program's default, on 4 k-points with a Gaussian smearing of 0.25 eV. Each energy is a single point on 25 k-points, at a smearing of 0.15 eV, with a search for lower electronic states, extrapolated to no smearing. In those the program solves a few k-points and interpolates to the rest, which isn't its default, and the search's trials take a coarser mesh. The other cells' meshes are about as dense. The other methods are such single points on r²SCAN's lowest structures, scaled to their own volume of CoSi2: PBEsol (390 eV, lengths × 0.9993) and RPBE (390 eV, lengths × 1.0144). Neighbours are an element's atoms up to 1.25 times as far as its nearest. A segregation energy is a form's energy less that of the guest's lowest form in the perfect crystal, so a negative one means that the interface binds it. The perfect crystal's lowest form was also relaxed in r²SCAN in a cell of 324 sites. That changes its lowest energy by -0.10 eV in r²SCAN, and the segregation energies count from there. PBEsol and RPBE take r²SCAN's change. Whether the guest would dissolve or precipitate isn't tested.", "known_errors": "In our tests on 6 cases at interfaces, twice the area moved the lowest segregation energy by 0.04 eV on average (8% of the mean size, and at most 0.11 eV), and the change in the work of separation by 0.07 eV on average (8% of the mean size, and at most 0.18 eV). Harder searches on other potentials found a form over 0.05 eV lower, in the bulk or at the interface, in none of 20 random cases, and on the faces in 4 of 20. None of those tests had a compound wire or SiO2. ", "lab_check": "Too few measurements could be compared to pass or fail our segregation energies at interfaces. Against the only one, a loosely measured enthalpy at Al's interface with Al₂O₃, r²SCAN bound the guest too weakly, by 57% of the measured size.", "clean_interface": {"method": "r²SCAN", "surface_cells_of_wire_and_partner": [9, 13], "angle_between_their_shortest_lattice_vectors_deg": 13.9, "wire_strain_percent": 0, "partner_principal_strains_percent": [1.5, 1.5], "wire_thickness_A": 12.5, "partner_thickness_A": 10.2, "wire_atoms_in_a_full_layer": 27, "wire_atoms_added_at_the_interface": 0, "wires_outer_layers": [{"atoms": 27, "spacing_from_the_partners_first_layer_A": 2.81}], "pairs_across_the_interface": {"Co-C": {"shortest_A": 3.48}, "Co-Si": {"shortest_A": 2.53, "within_2.84_A": {"pairs_per_nm2": 5.4, "mean_A": 2.58}}, "Si-C": {"shortest_A": 2.94}, "Si-Si": {"shortest_A": 2.36, "within_2.66_A": {"pairs_per_nm2": 8.2, "mean_A": 2.46}}}, "a_layer_of_the_wire": "It has 3 planes, over which its values are means. The outermost plane is 2.18 Å from the partner's first layer.", "work_of_separation_J_m2": 2.98, "work_of_parting_one_layer_within_the_wire_J_m2": 3.09, "found_by": "learned potentials' searches over translations and the number of the wire's formula units, with the lowest forms relaxed in r²SCAN. The orientation and termination were chosen, and the interface was kept sharp."}, "in_the_perfect_crystal": [{"form": "in place of Co", "r²SCAN": {"site_without_the_guest": {"neighbours": "8 Si at a mean 2.30 Å", "Voronoi_volume_A3": 10.6}, "guest_to_neighbours_A": {"Si": [2.51, 2.51, 2.51, 2.51, 2.51, 2.51, 2.51, 2.51]}, "guest_Voronoi_volume_A3": 13.7, "largest_move_of_the_host_A": 0.21, "guest_Bader_charge_e": -1.42}}], "at_the_interface": [{"form": "in place of Co, 1.9 Å from the plane", "such_places_per_nm2": 2.72, "r²SCAN": {"site_without_the_guest": {"neighbours": "7 Si at a mean 2.26 Å", "Voronoi_volume_A3": 11.5}, "guest_to_neighbours_A": {"Si": [2.33, 2.4, 2.46, 2.48, 2.5, 2.51, 2.91]}, "guest_Voronoi_volume_A3": 15.0, "largest_move_of_the_host_A": 0.77, "guest_Bader_charge_e": -1.4, "segregation_energy_eV": -0.42}}, {"form": "in place of Co, 0.5 Å from the plane (the roomiest site)", "such_places_per_nm2": 2.72, "r²SCAN": {"site_without_the_guest": {"neighbours": "8 Si at a mean 2.37 Å", "Voronoi_volume_A3": 11.7}, "guest_off_that_site_A": 0.92, "guest_to_neighbours_A": {"Si": [2.18, 2.24, 2.3, 2.45], "C": [2.84, 2.92, 3.43]}, "guest_Voronoi_volume_A3": 14.0, "largest_move_of_the_host_A": 0.38, "guest_Bader_charge_e": -1.58, "segregation_energy_eV": 0.16}}, {"form": "in place of Co, 0.6 Å from the plane (the tightest site)", "such_places_per_nm2": 2.72, "r²SCAN": {"site_without_the_guest": {"neighbours": "8 Si at a mean 2.33 Å", "Voronoi_volume_A3": 11.2}, "guest_off_that_site_A": 0.92, "guest_to_neighbours_A": {"Si": [2.09, 2.19, 2.25, 2.4], "C": [2.81, 3.14, 3.17]}, "guest_Voronoi_volume_A3": 14.3, "largest_move_of_the_host_A": 0.47, "guest_Bader_charge_e": -1.66, "segregation_energy_eV": 0.78}}], "lowest_form": {"segregation_energy_eV": {"r²SCAN": -0.42, "PBEsol": -0.43, "RPBE": -0.5}, "agreement": "The methods agree on the sign. In r²SCAN, PBEsol and RPBE the interface binds the guest. They span 0.08 eV, or 16% of the largest."}, "cohesion": {"method": "The cell is parted between its two materials by 13 Å of vacuum, with a dipole correction, and relaxed. The change in the work of separation is the guest's energy on the faces less that in its lowest form at the interface (Rice and Wang's measure), so a positive one strengthens it and a negative one embrittles it. This is ideal brittle parting, with no plasticity, and it matters only as far as the guest gathers there. r²SCAN relaxed 2 of the potential's forms on the faces. The two materials stay joined at the cell's second interface.", "lab_check": "This sort missed its lab check, of the sign of a guest's effect on adhesion. With the guest in the lowest form that counted on either face, r²SCAN (in some cases r²SCAN+rVV10) had the right sign in 12 of 13 cases where it lowers a measured adhesion, and in 6 of 11 where it raises one (3 of 11 before we found values on oxides' faces unsound, and stopped counting them). With the guest kept on the wire's face those were 9 of 13 and 9 of 11. Most of the measurements are loose, and a bare face can be far more reactive than a real one.", "doubts": ["Some of these results are doubtful; see the notes after them."], "with_the_guest_on_the_face_of_the_wire": {"form": "1.1 Å beyond the outermost plane of the face of CoSi2, with one Co site left empty 1.8 Å away", "r²SCAN": {"site_without_the_guest": {"neighbours": "7 Si at a mean 2.29 Å"}, "guest_off_that_site_A": 1.8, "guest_to_neighbours_A": {"Si": [2.35, 2.35, 2.35]}, "largest_move_of_the_host_A": 0.11, "guest_Bader_charge_e": -1.19, "change_in_work_function_eV": -0.06, "segregation_energy_eV": -2.23}, "change_in_work_of_separation_eV_per_guest": {"r²SCAN": -1.81, "PBEsol": -1.61, "RPBE": -1.63}, "at_this_coverage": {"r²SCAN": {"J_m2": -0.26, "percent_of_the_clean_work": -8.8}}, "agreement": "The methods agree on the sign. In r²SCAN, PBEsol and RPBE it lowers the work of this parting, which may not be the easiest. They span 0.20 eV, or 11% of the largest."}, "with_the_guest_on_the_face_of_the_other_material": "No form there counted, so there's no value, though that parting may be the easier one.", "notes_on_the_results": {"doubts": ["In r²SCAN, PBEsol and RPBE, on the faces, the cell without the guest is magnetic, and the guest can change its moments."]}}, "structure": {"about": "The lowest form at the interface, relaxed in r²SCAN, in Å, from the guest outwards. The interface is normal to z.", "cell": [[11.276, 0.0, 0.0], [-5.638, 9.765, 0.0], [0.0, 0.0, 22.622]], "atoms": "S 0.00 0.00 0.00; Si 1.98 -1.07 0.61; Si -0.01 2.31 0.63; Si 1.95 1.19 -0.91; Si 0.00 0.05 -2.48; Si -0.13 -2.36 -0.81; Si -2.00 1.27 -0.82; Si -2.31 -1.45 1.04; Si -0.77 -1.30 2.89; Si 0.17 1.70 2.88; C 0.59 -0.07 3.44; Co -3.64 0.09 0.10; Co 1.69 -3.23 0.19; Co -0.03 -2.11 -3.02; Co 3.69 0.07 -0.19; Co 1.79 3.27 -0.20; Co -1.87 1.14 -3.04; Si 2.33 -0.60 2.88; Co 1.84 1.13 -3.11; Co -1.90 3.38 0.16; Co -1.99 -3.34 -0.05; Si -2.94 0.90 2.83; Si 3.66 -2.12 -0.84; Si 1.84 -3.21 -2.27; C -1.60 2.14 3.43; Si 3.70 2.24 0.56; Si -3.72 2.22 0.66; Si -3.77 0.05 -2.27; C -2.45 -0.77 3.60; Si -1.96 -3.23 -2.33; Si 1.86 -1.04 -3.89; Si -1.93 -1.06 -3.88; Si -0.18 -4.41 0.67; Si -3.86 -2.12 -0.78; Si 3.76 0.06 -2.42; Si -1.91 3.35 -2.28; Si -0.02 2.26 -3.89; Si 1.84 3.33 -2.43; Si -0.09 4.49 -0.79; C -0.22 -3.04 3.43; Si 1.52 -3.55 2.66; C 1.51 2.93 3.46; Si 3.23 2.40 2.86; C 2.84 -2.36 3.39; C 3.64 0.63 3.45; Si -1.99 3.86 2.67; Si -3.65 -2.08 2.92; Co 3.72 -2.12 -3.10; Co -3.80 -2.11 -3.05; Si -1.50 -4.30 2.83; Co -0.05 4.42 -3.05; Si 0.59 -0.08 5.35; Si 3.64 -4.21 0.58; Si 1.13 4.70 2.84; Si 5.60 -0.85 0.62; Si 0.01 -2.08 -5.31; Si -0.04 -4.28 -3.83; Si -5.60 1.13 -0.78; Si -1.87 1.06 -5.36; Si 1.86 1.14 -5.38; Si -3.77 2.22 -3.83; Si 3.74 2.21 -3.88; Si -3.82 4.39 -0.77; C -4.66 1.41 3.42; Si -1.58 2.17 5.33; Si -2.44 -0.81 5.42; Si 5.37 0.08 2.85; Si 4.62 -2.90 2.72; C -3.22 -3.83 3.50; C -1.13 0.44 5.99; Si -0.24 -3.08 5.32; Co 5.47 -3.07 0.15; Si 1.49 2.92 5.35; C 1.06 -1.84 5.94; C 1.91 1.16 5.95; Si 2.80 -2.36 5.30; Co -5.59 3.24 0.17; Si 3.65 0.64 5.35; Co -5.64 1.15 -3.05; Co -3.79 4.40 -3.04; Co 1.90 -0.99 -6.20; Si -5.09 3.17 2.68; Co -1.83 -1.13 -6.21; Co 0.01 2.20 -6.20; C -3.74 4.42 3.31; C -1.97 -2.57 5.96; Si 5.59 -3.17 -2.27; C -0.26 3.41 5.94; Si 3.73 -4.27 -3.86; Si 0.00 4.37 -5.33; Si -3.77 -2.10 -5.38; Si 3.82 -2.05 -5.39; Si 5.63 -1.01 -3.89; Si -5.66 3.30 -2.26; C 5.85 -1.64 3.48; Si -0.02 0.04 -7.02; Si -4.63 1.41 5.32; C -3.32 2.67 5.91; C 4.08 -1.12 5.95; C -4.20 -0.33 5.96; Si -3.26 -3.84 5.37; Co -0.03 -4.24 -6.15; Co 3.69 2.23 -6.19; Co -3.80 2.19 -6.15; Si 1.91 -3.19 -6.62; C 4.98 -4.65 3.39; Si -1.91 3.26 -6.63; C 0.19 -4.84 5.91; C 2.80 4.17 5.97; Si -3.73 4.42 5.24; Si -3.78 4.39 -5.30; Si -3.61 0.04 -6.99; Si -5.69 1.16 -5.32; C 3.22 -4.12 5.90; Si -1.15 0.44 7.86; Si 3.78 0.07 -7.02; Si -1.98 -3.31 -7.00; Si 1.86 3.35 -7.02; Si 5.82 -1.62 5.35; Si 1.03 -1.84 7.84; Si 1.91 1.16 7.84; Co 3.79 -4.29 -6.17; C -6.77 3.68 3.44; Si -1.98 -2.57 7.83; Co 5.70 -0.92 -6.22; Si 7.31 -4.36 0.59; Si -0.25 3.43 7.84; Si 4.96 -4.62 5.29; C -0.71 -1.30 8.47; C 0.18 1.68 8.45; Si -7.53 4.29 -0.82; Si 1.88 -0.91 -8.45; Si 0.11 2.21 -8.45; Si -1.74 -1.32 -8.47; C 2.32 -0.60 8.45; Si -4.20 -0.34 7.83; Si -3.32 2.67 7.81; Si 4.06 -1.13 7.84; C -6.34 1.91 5.95; C -2.91 0.92 8.44; Si 0.19 -4.84 7.81; Co -7.54 4.38 -3.11; C 6.26 -3.38 5.93; C 1.48 -3.60 8.44; Si 2.81 4.17 7.85; C 3.22 2.40 8.45; Si -6.75 3.67 5.33; Si -5.70 3.34 -6.63; Si -3.48 2.15 -8.43; Si 3.21 -4.12 7.81; C -3.73 -2.10 8.36; Si 7.46 -4.26 -3.89; Co -0.02 -0.02 -9.44; Si 5.58 -3.05 -7.00; Si 3.70 2.18 -8.45; Co 1.65 -3.21 -8.77; C -2.01 3.90 8.44; Si -0.19 -4.44 -8.43; C -1.53 -4.31 8.44; Co -1.77 3.56 -8.77; C 1.09 4.66 8.47; Co -3.18 0.03 -9.39; C 4.52 -2.89 8.43; C 5.34 0.12 8.48; Si 3.73 -4.00 -8.43; Co 1.84 3.41 -9.44; Si -0.13 -2.50 -9.89; Co 3.88 0.09 -9.44; Si -1.66 1.65 -9.94; Si -6.33 1.90 7.85; Si 1.90 1.16 -10.06; Co -2.17 -3.64 -9.39; Si -7.62 4.42 -5.38; Si 5.86 -0.75 -8.47; C -5.04 3.17 8.45; Si 0.16 1.68 10.33; Si -0.74 -1.24 10.39; Co 7.39 -4.26 -6.22; Si 6.25 -3.38 7.81; Si 2.32 -0.61 10.33; Si 3.26 -2.17 -9.94; Si -2.97 0.88 10.33; Co -5.47 3.13 -8.77; Si -3.74 -2.10 -9.96; Si -0.26 4.75 -9.89; C 0.61 -0.02 11.01; Si 1.50 -3.58 10.35; Si -3.74 -2.10 10.21; Si 3.22 2.41 10.33; Co 5.41 -2.68 -9.39; C -1.61 2.10 10.88; Si -2.01 3.87 10.35; Si -5.19 1.23 -9.89; C -2.56 -0.83 10.95; Si -1.54 -4.25 10.33; Si -3.74 4.41 -9.71; C -0.22 -2.98 10.91; Si 1.14 4.65 10.39; C 1.52 2.87 11.01; C 2.84 -2.35 10.88; C 3.57 0.63 11.01; Si 5.30 0.07 10.39; Si 4.58 -2.92 10.33; Si 7.21 -4.22 -8.47; Si -5.08 3.18 10.35; C -4.74 1.40 10.91; C -3.23 -3.75 10.95; C -3.74 4.41 10.99; C 5.85 -1.71 10.95; C 5.01 -4.71 10.91; Si -7.17 4.00 -9.94; C -6.81 3.73 10.88"}, "run_times": ["relaxations with the learned potential PET-MAD, which propose the guest's sites, 3 runs (96 to 212 atoms): 80 to 382 s each on 16 vCPUs (AMD EPYC).", "r²SCAN relaxation, 11 runs (96 to 212 atoms): 70 to 1,030 s each on 8 vCPUs (AMD EPYC, Intel Xeon).", "r²SCAN single point, with a search for lower electronic states, in the DFT code, 4 runs (96 atoms): 340 to 477 s each on 8 vCPUs (AMD EPYC).", "PBEsol stresses of the perfect crystal, for its lattice, in the DFT code (3 atoms): 6 s on 16 vCPUs (AMD EPYC).", "PBEsol single point, with a search for lower electronic states, in the DFT code, 2 runs (96 atoms): 176 to 187 s each on 8 vCPUs (AMD EPYC).", "RPBE stresses of the perfect crystal, for its lattice, in the DFT code (3 atoms): 6 s on 16 vCPUs (AMD EPYC).", "RPBE single point, with a search for lower electronic states, in the DFT code, 2 runs (96 atoms): 163 to 268 s each on 8 vCPUs (AMD EPYC).", "r²SCAN single point, with a search for lower electronic states, in the DFT code, 4 runs (212 atoms): 862 to 1,519 s each on 16 vCPUs (AMD EPYC, Intel Xeon).", "PBEsol single point, with a search for lower electronic states, in the DFT code, 4 runs (212 atoms): 22 to 25 s each on one H200.", "PBEsol single point, with a search for lower electronic states, in the DFT code (212 atoms): 337 s on 16 vCPUs (AMD EPYC).", "RPBE single point, with a search for lower electronic states, in the DFT code, 4 runs (212 atoms): 21 to 29 s each on one H200.", "RPBE single point, with a search for lower electronic states, in the DFT code (212 atoms): 403 s on 16 vCPUs (AMD EPYC).", "r²SCAN relaxation, 2 runs (212 atoms): 798 to 1,466 s each on 16 vCPUs (AMD EPYC, Intel Xeon).", "r²SCAN relaxation, 5 runs (212 atoms): 20 to 45 s each on one H200.", "r²SCAN single point, with a search for lower electronic states, in the DFT code, 6 runs (212 atoms): 34 to 103 s each on one H200.", "r²SCAN relaxation (324 atoms): 15 s on one H100.", "r²SCAN single point, with a search for lower electronic states, in the DFT code, 2 runs (324 atoms): 81 to 87 s each on one H100."]}